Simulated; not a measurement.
{"formula": "PdGeO4", "space_group": "C2/m", "property": "point defect", "of": {"defect": "Pd on Ge's site"}, "method": {"name": "HSE06 supercell at one k-point, with the atoms held where r²SCAN+rVV10 left them after a search in PBEsol, and corrected for its size", "program": "VASP 6.6.1, with our DFT code for the band gap and the permittivities, and pydefect 0.10.1 for the correction"}, "notes": ["Charges from +2 to −2 were calculated, in a supercell of 72 atoms whose images lie 9.9 Å apart. There, at one mean-value k-point, away from Γ, VASP relaxed 15 defect structures with PBEsol, and then, with r²SCAN+rVV10, the best at each charge that the defect held. A relaxation stops, often at its first step in the second functional, once it is predicted to gain under 4 meV more in the first or 8 meV in the second, and that gain is counted. One that runs out of steps may have up to 50 meV left. The size correction (after Kumagai and Oba) uses a static permittivity of 3.7 to 14.9 by axis.", "Where Pd has a partly filled d or f shell, its levels are less sure, since its structures and spins come from semilocal functionals, and a hybrid too can misplace such a shell.", "Each charge's spin was chosen at a k-point that splits degenerate levels, and in PBEsol unless another came close there, so a higher one may be the true one. An electron that might trap itself beside it wasn't sought. Only the nearest neighbours are listed, so longer bonds may be left out.", "In such a compound of Pd, HSE06's gap may be too wide as well as too narrow, and the levels' depths err with it.", "The remaining notes are on the crystal's structure and ground state.", "In our tests on compounds of Rh, Ir, Pd, Pt or Au with oxygen or a halogen, the gap in r²SCAN+rVV10 was typically 30 to 50% narrower than HSE06's, which may itself be too wide."], "caution": "Some of these results are doubtful; see the notes after them.", "values": {"host_band_gap_eV": 3.11, "stable_charges": [0], "transition_levels": []}, "structure": {"cell": {"a": 8.943, "b": 2.937, "c": 5.132, "beta": 101}, "sites": [["Pd", "2a", 0, 0, 0], ["Ge", "2d", 0, 0.5, 0.5], ["O", "4i", 0.1097, 0, 0.3792], ["O", "4i", 0.3891, 0, 0.1441]], "relaxed_in": "r²SCAN+rVV10", "starting_structure": "a calculated one from the Alexandria database"}, "ground_state": {"method": "r²SCAN+rVV10", "program": "our DFT code", "energy_above_hull_meV_per_atom": 95, "magnetic_order": "none"}, "notes_on_the_results": {"notes": ["VASP then ran HSE06 on two of the defect's structures and on the perfect cell, with the atoms held. Those are the states that were stable in r²SCAN or might become so, with any other spin that lay lowest in PBEsol but that neither of the two could hold, and the hybrid hasn't tested any other charge. The valence-band top is the perfect cell's highest level, moved by r²SCAN's step from its k-point to the true top, and the gap of 3.1 eV is HSE06's by our DFT code.", "The defect is neutral at every Fermi level, with no level found in the gap. No positive state was found to be stable in the gap. No negative state was found to be stable in the gap.", "Counting from the valence-band top, the study from r²SCAN+rVV10's energies, in the same gap, has no level in the gap.", "At a charge of 0, it has 6 O at 2.00 Å, where Ge had 6 O at 1.90 to 1.93 Å.", "In HSE06 some of the charge is in a band at a charge of +1, so that state is left out.", "These further numbers aren't settled. A state at a charge of +1 isn't counted, since some of the charge is in a band. If it is counted, then by HSE06's own states, at +1 and 0, (+1/0) lies 0.00 eV above the valence-band top. The energy of so spread a hole depends on the cell. At its one k-point, the perfect crystal's highest filled level lies 0.22 eV below the valence-band top, and the hole gains up to 0.16 eV by exchange with itself."], "on_the_method": {"known_error": "This sort of defect wasn't checked systematically, but donors' levels deeper than 0.1 eV were 0.3 eV from measured ones on average, and anion vacancies' 0.5 eV."}}, "run_times": {"this_property": ["Our DFT code, r²SCAN single point, 2 runs (6 atoms): 5 s (128 k-points) and 9 s (648 k-points) on 4 vCPUs (AMD EPYC).", "Our DFT code, r²SCAN single point with band energies, 3 runs (6 atoms, 128 k-points): from 6 s (bands at 45 k-points) to 8 s (bands at 235 k-points) on 4 vCPUs (AMD EPYC), summing to 20 s.", "Our DFT code, HSE06 single point with band energies (6 atoms, 128 k-points, bands at 4 k-points): 43 s on 16 vCPUs (AMD EPYC).", "Our DFT code, r²SCAN single point with band energies (6 atoms, 288 k-points, bands at 4 k-points): 7 s on 4 vCPUs (AMD EPYC).", "Our DFT code, r²SCAN DFPT Γ-point phonons, permittivity and Born charges with their ground state (6 atoms, 240 k-points, further k-points of its own for the field's response): 17 s on 16 vCPUs (AMD EPYC).", "pydefect, finite-size charge corrections, 19 runs: 2 to 3 s each on 4 vCPUs, summing to 44 s.", "Its runs, timed or not, include those on the perfect crystal, and the semilocal search for the defect's structures."]}}